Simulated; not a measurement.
{"what": "Decomposition of Al(N(CH3)2)2(MeCp) in the gas", "formula": "AlC10H19N2", "abbreviations": {"MeCp": "methylcyclopentadienyl, C6H7"}, "about": "The first step by which one uncharged molecule falls into two, in the gas, which competes with atomic layer deposition. Routes of several steps, chains of radicals, reactions between molecules and those on surfaces weren't searched, and any of them can be far faster. The molecule is a precursor, a co-reactant or a possible by-product of a cycle that deposits a conductor, and may never have been made. Formulas show which atoms are joined, and no multiple bonds.", "method": {"program": "The DFT code, in Gaussian basis sets, with all electrons and scalar relativity (X2C), but for the values that are marked as in plane waves.", "search": "The learned potential OrbMol-v2 searched each species' shapes, conformers and spins. It also ranked the breaking of every bond outside a ring, and the usual eliminations, in which an atom or group moves through a ring of up to six to another that then leaves. It sought the saddles of up to six with low products. DFT followed the loss of each ligand from a metal, and what the potential found likeliest of the rest. Retro-ene steps, those that break two bonds of a ring, and most within one alkyl group weren't searched.", "structures": "The lowest few forms of each low spin, and the saddles, were relaxed in PBE0-D3(BJ), which also gave the harmonic vibrations. That used x2c-TZVPPall on C and H, and the energies' basis on other atoms.", "energies": "Single points on those structures, each with a search for lower electronic states, in x2c-TZVPPall (quadruple zeta from K on) with added diffuse functions, and with no counterpoise correction. Open shells are unrestricted, and so is a singlet where that lowers it. Each species has the spin that is lowest in ωB97M-V, which is the main method, and a saddle has the molecule's. ωB97M(2) is a double hybrid, which can fail badly for a partly filled d shell.", "CCSD(T)": "On restricted Hartree–Fock orbitals, in x2c-TZVPPall, plus MP2's change on going to x2c-QZVPPall with added diffuse functions. Hf to Hg instead have cc-pwCVTZ-PP and cc-pwCVQZ-PP, with core potentials. The valence is correlated, with any shells just under it. It isn't extrapolated to a complete basis.", "plane_waves": "Four functionals that are used on metals' surfaces are shown for comparison, and enter no rate. They are PAW single points on the same structures and spins, with 10 Å or more between periodic images, and cutoffs centred on 510 or 570 eV. RPBE has no dispersion, and optB88-vdW is close kin to rev-vdW-DF2, so their agreement shows little.", "thermal_terms": "An ideal gas of rigid rotors with unscaled harmonic vibrations, in one conformer. The entropy of modes under about 100 cm⁻¹ is damped by Grimme's formula. All the methods share these terms, and the spin–orbit shift.", "charges_and_bond_orders": "Intrinsic charges come from the DFT code's own form of intrinsic atomic orbitals, and bond orders are Wiberg–Mayer indices in similar orbitals.", "rates": "A channel with a saddle has transition-state theory's rate, with no tunnelling. One without is a rough ceiling, as no path was calculated: the equilibrium constant, times the rate at which its products would rejoin at every collision of hard spheres 5 Å across. That ceiling and kT/h cap every channel. A barrier to rejoining, a change of spin or the need to line up can make the real rate lower by powers of ten. Each is then slowed to 100 Pa of N2 by Lindemann and Hinshelwood's formula, with strong collisions and harmonic states. They're forward rates alone, and an error of 10 kJ/mol changes one 8-fold at 300 °C. The shared entropies' error can be tenfold too, and isn't in the spread."}, "check_against_measurements": "A check on 9 measured activation energies (of β-hydride elimination from alkyls of B, Al and Ga, and of the decay of SiH4, Si2H6 and GeH4) missed its marks, as only 5 gave a saddle in PBE0. With ωB97M-V added for such saddles, 9 of the same cases give one, and ωB97M-V is off by a mean of 10 kJ/mol (6.3%), and most on Si2H6, whose saddle lies under its products. Its changes between like molecules are 83% off, and too few are clear for a verdict. On 36 measured main-group bond enthalpies (nearly all to H, halogens or alkyls, and none of them to Ga or In), ωB97M-V is off by a mean of 10 kJ/mol (3.1%), and passes the marks that were set beforehand. Those had too few cases like this molecule's fastest channel to check it. Against 5 measured rates of silanes' and aluminium alkyls' eliminations at high pressure, the rates were off by a mean factor of 18.1 in ωB97M-V, 19.8 in PBE0-D3(BJ) and 86.0 in r²SCAN-D4. As free-energy barriers, in ωB97M-V, 8 differences between them of over 0.2 eV (0.68 on average) were 29% off, and 100% had the right sign. So ωB97M-V missed our pass mark (tenfold, with differences under 50% off and 85% right in sign). No transition metal's rate was checked, nor the slowing at low pressure.", "searched": {"starts_of_the_molecule": 36, "channels_ranked_by_the_learned_potential": 23, "saddles_sought": 6, "saddles_that_it_found": 5}, "channels": [{"reaction": "Al(N(CH3)2)2(MeCp) → Al(cyclo[C(CH2)CHCHCHCH])(N(CH3)2) + HN(CH3)2", "how": "H moves from C to N through a ring of 5 atoms, and the bond between that N and Al breaks", "products_less_the_molecule": {"enthalpy_at_298_K_kJ_per_mol": {"ωB97M-V": 231.4, "PBE0-D3(BJ)": 223.0, "r²SCAN-D4": 224.7, "ωB97M(2)": 226.7, "CCSD(T)": 224.1}, "agreement": "They agree on its sign, and span 8 kJ/mol, or 4% of ωB97M-V's.", "the_same_in_plane_waves": {"rev-vdW-DF2": 205.7, "r²SCAN+rVV10": 227.4, "optB88-vdW": 210.3, "RPBE": 152.6}, "PBE0-D3(BJ)_entropy_at_298_K_and_1_bar_J_per_mol_K": 169}, "saddle": {"notes": "It's the lowest of 24 tries with the learned potential, refined in PBE0-D3(BJ). Only the potential's own saddle, which lies close by, was followed downhill to both sides. In ωB97M-V's enthalpy it lies below the separate products.", "over_the_molecule": {"enthalpy_at_298_K_kJ_per_mol": {"ωB97M-V": 143.5, "PBE0-D3(BJ)": 127.2, "r²SCAN-D4": 126.4, "ωB97M(2)": 143.3, "CCSD(T)": 142.8}, "agreement": "They agree on its sign, and span 17 kJ/mol, or 12% of ωB97M-V's.", "the_same_in_plane_waves": {"rev-vdW-DF2": 119.8, "r²SCAN+rVV10": 126.4, "optB88-vdW": 125.8, "RPBE": 127.4}, "PBE0-D3(BJ)_entropy_at_298_K_and_1_bar_J_per_mol_K": -31}, "in_PBE0-D3(BJ)": {"imaginary_wavenumber_cm⁻¹": 290, "breaking": [{"bond": "C–H", "length_Å": 1.685, "PBE0_order": 0.25}, {"bond": "Al–N", "length_Å": 1.965, "PBE0_order": 0.5}], "forming": [{"bond": "N–H", "length_Å": 1.137, "PBE0_order": 0.59}], "atoms_Å": "Al 0.000 0.000 0.000; C 2.415 -1.670 1.240; H 3.409 -1.652 0.807; H 2.264 -2.410 2.018; H 1.289 -1.927 0.014; C 1.748 -0.440 1.379; C 1.914 0.732 0.545; H 2.765 0.910 -0.095; C 0.982 1.754 0.981; H 0.921 2.753 0.577; C 0.116 1.182 1.896; H -0.748 1.650 2.341; C 0.487 -0.211 2.053; H 0.051 -0.886 2.775; C 1.027 -1.878 -2.037; H 1.594 -2.810 -2.132; H 0.269 -1.850 -2.821; H 1.716 -1.046 -2.190; N 0.426 -1.781 -0.712; C -0.489 -2.882 -0.437; H -0.900 -2.776 0.568; H 0.038 -3.840 -0.489; H -1.316 -2.899 -1.150; C -2.060 -0.073 -1.995; H -3.124 -0.242 -1.771; H -2.020 0.491 -2.939; H -1.609 -1.046 -2.179; N -1.396 0.629 -0.927; C -2.017 1.911 -0.710; H -1.528 2.458 0.095; H -3.079 1.806 -0.445; H -1.974 2.538 -1.613"}}, "ceiling_on_the_forward_rate_at_300_°C": {"log10_per_s_in_100_Pa_of_N2": {"ωB97M-V": -2.3, "PBE0-D3(BJ)": -1.5, "r²SCAN-D4": -1.7, "ωB97M(2)": -1.9, "CCSD(T)": -1.6}, "in_ωB97M-V": {"at_high_pressure": {"log10_per_s": -2.3, "Arrhenius_energy_kJ_per_mol": 231, "log10_of_the_prefactor_per_s": 18.8}, "log10_of_the_share_of_10_Pa_of_this_reactant_that_this_step_alone_would_split_at_equilibrium": -4.0}}}, {"reaction": "Al(N(CH3)2)2(MeCp) → AlH(N(CH3)2)(MeCp) + CH3NCH2", "how": "H moves from C to Al through a ring of 4 atoms, and the bond between that Al and N breaks", "products_less_the_molecule": {"enthalpy_at_298_K_kJ_per_mol": {"ωB97M-V": 146.3, "PBE0-D3(BJ)": 152.6, "r²SCAN-D4": 149.0, "ωB97M(2)": 144.2, "CCSD(T)": 142.9}, "agreement": "They agree on its sign, and span 10 kJ/mol, or 7% of ωB97M-V's.", "the_same_in_plane_waves": {"rev-vdW-DF2": 132.1, "r²SCAN+rVV10": 151.1, "optB88-vdW": 134.0, "RPBE": 86.7}, "PBE0-D3(BJ)_entropy_at_298_K_and_1_bar_J_per_mol_K": 171}, "saddle": {"notes": "It's the lowest of 32 tries with the learned potential, refined in PBE0-D3(BJ). Only the potential's own saddle, which lies close by, was followed downhill to both sides.", "over_the_molecule": {"enthalpy_at_298_K_kJ_per_mol": {"ωB97M-V": 179.4, "PBE0-D3(BJ)": 172.7, "r²SCAN-D4": 161.6, "ωB97M(2)": 180.5, "CCSD(T)": 178.6}, "agreement": "They agree on its sign, and span 19 kJ/mol, or 10% of ωB97M-V's.", "the_same_in_plane_waves": {"rev-vdW-DF2": 148.1, "r²SCAN+rVV10": 162.1, "optB88-vdW": 145.5, "RPBE": 146.8}, "PBE0-D3(BJ)_entropy_at_298_K_and_1_bar_J_per_mol_K": -1}, "in_PBE0-D3(BJ)": {"imaginary_wavenumber_cm⁻¹": 460, "breaking": [{"bond": "C–H", "length_Å": 1.86, "PBE0_order": 0.23}, {"bond": "Al–N", "length_Å": 1.988, "PBE0_order": 0.43}], "forming": [{"bond": "Al–H", "length_Å": 1.709, "PBE0_order": 0.52}], "atoms_Å": "Al 0.000 0.000 0.000; C 2.943 1.632 0.219; H 3.402 2.408 0.839; H 3.747 1.083 -0.273; H 2.357 2.135 -0.554; C 2.098 0.719 1.040; C 0.795 1.040 1.576; H 0.386 2.041 1.631; C 0.389 -0.081 2.390; H -0.528 -0.148 2.956; C 1.378 -1.046 2.303; H 1.332 -2.034 2.738; C 2.417 -0.559 1.479; H 3.301 -1.109 1.189; C 1.227 -2.035 -1.513; H 2.024 -2.552 -0.954; H 0.904 -2.716 -2.314; H 1.677 -1.159 -1.989; N 0.121 -1.651 -0.679; C -0.519 -2.783 -0.065; H -1.370 -2.464 0.541; H 0.161 -3.353 0.589; H -0.898 -3.483 -0.824; C -1.734 0.854 -1.208; H -1.580 0.073 -1.946; H -1.996 1.846 -1.581; H 0.108 1.097 -1.306; N -1.924 0.499 0.040; C -2.408 1.530 0.941; H -2.193 1.253 1.971; H -3.492 1.630 0.842; H -1.957 2.510 0.744"}}, "forward_rate_at_300_°C": {"log10_per_s_in_100_Pa_of_N2": {"ωB97M-V": -3.4, "PBE0-D3(BJ)": -2.8, "r²SCAN-D4": -1.7, "ωB97M(2)": -3.5, "CCSD(T)": -3.3}, "in_ωB97M-V": {"at_high_pressure": {"log10_per_s": -3.4, "Arrhenius_energy_kJ_per_mol": 183, "log10_of_the_prefactor_per_s": 13.4}, "log10_of_the_share_of_10_Pa_of_this_reactant_that_this_step_alone_would_split_at_equilibrium": -0.3}}}, {"reaction": "Al(N(CH3)2)2(MeCp) → AlH(N(CH3)2)2 + cyclo[C(CH2)CHCHCHCH]", "how": "H moves from C to Al, in a form in which a ligand has partly or wholly let go of the metal", "products_less_the_molecule": {"enthalpy_at_298_K_kJ_per_mol": {"ωB97M-V": 177.3, "PBE0-D3(BJ)": 184.3, "r²SCAN-D4": 176.4, "ωB97M(2)": 169.1, "CCSD(T)": 157.4}, "agreement": "They agree on its sign, and span 27 kJ/mol, or 15% of ωB97M-V's.", "the_same_in_plane_waves": {"rev-vdW-DF2": 148.6, "r²SCAN+rVV10": 179.7, "optB88-vdW": 142.9, "RPBE": 100.6}, "PBE0-D3(BJ)_entropy_at_298_K_and_1_bar_J_per_mol_K": 174}, "saddle": {"notes": "It's the lowest of 32 tries with the learned potential, refined in PBE0-D3(BJ). It was followed downhill to both sides in PBE0-D3(BJ). At the saddle these bonds of the molecule are already open: Al–C (3.40 Å), Al–C (3.68 Å), Al–C (3.16 Å). So it may join an isomer of the molecule to a complex of the products. The opening's own barrier wasn't calculated, which makes the rate a ceiling for this route, and another molecule's saddle may be of another kind.", "over_the_molecule": {"enthalpy_at_298_K_kJ_per_mol": {"ωB97M-V": 213.7, "PBE0-D3(BJ)": 201.8, "r²SCAN-D4": 189.1, "ωB97M(2)": 211.9, "CCSD(T)": 205.2}, "agreement": "They agree on its sign, and span 25 kJ/mol, or 12% of ωB97M-V's.", "the_same_in_plane_waves": {"rev-vdW-DF2": 172.3, "r²SCAN+rVV10": 190.6, "optB88-vdW": 166.1, "RPBE": 172.8}, "PBE0-D3(BJ)_entropy_at_298_K_and_1_bar_J_per_mol_K": -1}, "in_PBE0-D3(BJ)": {"imaginary_wavenumber_cm⁻¹": 591, "breaking": [{"bond": "C–H", "length_Å": 1.759, "PBE0_order": 0.24}, {"bond": "Al–C", "length_Å": 3.683, "PBE0_order": 0.02}], "forming": [{"bond": "Al–H", "length_Å": 1.668, "PBE0_order": 0.51}], "atoms_Å": "Al 0.000 0.000 0.000; C 1.096 0.095 2.103; H 1.521 -0.900 2.061; H 0.562 0.341 3.012; H -0.423 -0.566 1.511; C 1.616 1.113 1.315; C 2.417 0.941 0.113; H 2.874 0.017 -0.205; C 2.565 2.180 -0.452; H 3.134 2.402 -1.344; C 1.876 3.150 0.352; H 1.823 4.208 0.139; C 1.294 2.514 1.408; H 0.672 2.953 2.174; C 0.246 -2.750 -0.637; H -0.378 -3.224 -1.409; H 1.148 -3.373 -0.528; H -0.305 -2.802 0.306; N 0.576 -1.388 -0.964; C 1.315 -1.287 -2.193; H 1.582 -0.250 -2.410; H 0.744 -1.669 -3.052; H 2.254 -1.863 -2.153; C -0.979 1.883 -1.860; H -1.978 1.990 -2.306; H -0.511 2.879 -1.866; H -0.396 1.241 -2.523; N -1.058 1.323 -0.536; C -1.866 2.113 0.351; H -1.915 1.656 1.343; H -2.898 2.199 -0.020; H -1.477 3.134 0.475"}}, "ceiling_on_the_forward_rate_at_300_°C": {"log10_per_s_in_100_Pa_of_N2": {"ωB97M-V": -6.5, "PBE0-D3(BJ)": -5.4, "r²SCAN-D4": -4.2, "ωB97M(2)": -6.3, "CCSD(T)": -5.7}, "in_ωB97M-V": {"at_high_pressure": {"log10_per_s": -6.5, "Arrhenius_energy_kJ_per_mol": 217, "log10_of_the_prefactor_per_s": 13.3}, "log10_of_the_share_of_10_Pa_of_this_reactant_that_this_step_alone_would_split_at_equilibrium": -1.4}}}, {"reaction": "Al(N(CH3)2)2(MeCp) → Al(N(CH3)2)2 + MeCp", "how": "a ligand leaves the metal", "products_less_the_molecule": {"enthalpy_at_298_K_kJ_per_mol": {"ωB97M-V": 328.1, "PBE0-D3(BJ)": 302.3, "r²SCAN-D4": 290.2, "ωB97M(2)": 317.2, "CCSD(T)": 310.1}, "agreement": "They agree on its sign, and span 38 kJ/mol, or 12% of ωB97M-V's.", "the_same_in_plane_waves": {"rev-vdW-DF2": 282.0, "r²SCAN+rVV10": 293.2, "optB88-vdW": 279.4, "RPBE": 224.5}, "PBE0-D3(BJ)_entropy_at_298_K_and_1_bar_J_per_mol_K": 204}, "ceiling_on_the_forward_rate_at_300_°C": {"log10_per_s_in_100_Pa_of_N2": {"ωB97M-V": -9.3, "PBE0-D3(BJ)": -6.9, "r²SCAN-D4": -5.8, "ωB97M(2)": -8.3, "CCSD(T)": -7.7}, "in_ωB97M-V": {"at_high_pressure": {"log10_per_s": -9.3, "Arrhenius_energy_kJ_per_mol": 328, "log10_of_the_prefactor_per_s": 20.6}, "log10_of_the_share_of_10_Pa_of_this_reactant_that_this_step_alone_would_split_at_equilibrium": -7.5}}}, {"reaction": "Al(N(CH3)2)2(MeCp) → Al(N(CH3)2)(CH3N)(MeCp) + CH3", "how": "a covalent bond breaks", "products_less_the_molecule": {"enthalpy_at_298_K_kJ_per_mol": {"ωB97M-V": 345.9, "PBE0-D3(BJ)": 335.2, "r²SCAN-D4": 307.5, "ωB97M(2)": 352.0, "CCSD(T)": 344.2}, "agreement": "They agree on its sign, and span 45 kJ/mol, or 13% of ωB97M-V's.", "the_same_in_plane_waves": {"rev-vdW-DF2": 338.1, "r²SCAN+rVV10": 309.4, "optB88-vdW": 329.3, "RPBE": 290.2}, "PBE0-D3(BJ)_entropy_at_298_K_and_1_bar_J_per_mol_K": 180}, "ceiling_on_the_forward_rate_at_300_°C": {"log10_per_s_in_100_Pa_of_N2": {"ωB97M-V": -12.0, "PBE0-D3(BJ)": -11.0, "r²SCAN-D4": -8.5, "ωB97M(2)": -12.6, "CCSD(T)": -11.9}, "in_ωB97M-V": {"at_high_pressure": {"log10_per_s": -12.0, "Arrhenius_energy_kJ_per_mol": 347, "log10_of_the_prefactor_per_s": 19.6}, "log10_of_the_share_of_10_Pa_of_this_reactant_that_this_step_alone_would_split_at_equilibrium": -9.0}}}, {"reaction": "Al(N(CH3)2)2(MeCp) → Al(N(CH3)2)(MeCp) + N(CH3)2", "how": "a ligand leaves the metal", "products_less_the_molecule": {"enthalpy_at_298_K_kJ_per_mol": {"ωB97M-V": 364.1, "PBE0-D3(BJ)": 332.1, "r²SCAN-D4": 321.5, "ωB97M(2)": 357.9, "CCSD(T)": 356.6}, "agreement": "They agree on its sign, and span 43 kJ/mol, or 12% of ωB97M-V's.", "the_same_in_plane_waves": {"rev-vdW-DF2": 327.0, "r²SCAN+rVV10": 322.9, "optB88-vdW": 330.5, "RPBE": 266.9}, "PBE0-D3(BJ)_entropy_at_298_K_and_1_bar_J_per_mol_K": 201}, "ceiling_on_the_forward_rate_at_300_°C": {"log10_per_s_in_100_Pa_of_N2": {"ωB97M-V": -12.9, "PBE0-D3(BJ)": -10.0, "r²SCAN-D4": -9.0, "ωB97M(2)": -12.3, "CCSD(T)": -12.2}, "in_ωB97M-V": {"at_high_pressure": {"log10_per_s": -12.9, "Arrhenius_energy_kJ_per_mol": 361, "log10_of_the_prefactor_per_s": 20.0}, "log10_of_the_share_of_10_Pa_of_this_reactant_that_this_step_alone_would_split_at_equilibrium": -9.3}}}, {"reaction": "Al(N(CH3)2)2(MeCp) → Al(MeCp) + CH3N(CH3)N(CH3)CH3", "how": "an elimination", "products_less_the_molecule": {"enthalpy_at_298_K_kJ_per_mol": {"ωB97M-V": 259.7, "PBE0-D3(BJ)": 259.4, "r²SCAN-D4": 280.0, "ωB97M(2)": 254.0, "CCSD(T)": 264.2}, "agreement": "They agree on its sign, and span 26 kJ/mol, or 10% of ωB97M-V's.", "the_same_in_plane_waves": {"rev-vdW-DF2": 239.4, "r²SCAN+rVV10": 279.5, "optB88-vdW": 251.5, "RPBE": 208.2}, "PBE0-D3(BJ)_entropy_at_298_K_and_1_bar_J_per_mol_K": 157}, "saddle": "In 24 tries the learned potential found no saddle that joins these, which doesn't show that there is none. It has no rate."}], "these_channels_together": {"conditions": "10 Pa of the vapour in 100 Pa of N2. In ωB97M-V at 300 °C the fastest is Al(N(CH3)2)2(MeCp) → Al(cyclo[C(CH2)CHCHCHCH])(N(CH3)2) + HN(CH3)2, which has only a ceiling. It's for single molecules, with no oligomer counted.", "fastest_of_them_at_300_°C": "the same in every method", "log10_of_the_ceiling_on_the_forward_rate_per_s": {"100 °C": {"ωB97M-V": -12.3, "PBE0-D3(BJ)": -11.3, "r²SCAN-D4": -9.8, "ωB97M(2)": -12.3, "CCSD(T)": -12.0}, "200 °C": {"ωB97M-V": -6.5, "PBE0-D3(BJ)": -5.7, "r²SCAN-D4": -4.9, "ωB97M(2)": -6.2, "CCSD(T)": -5.9}, "300 °C": {"ωB97M-V": -2.3, "PBE0-D3(BJ)": -1.5, "r²SCAN-D4": -1.4, "ωB97M(2)": -1.9, "CCSD(T)": -1.6}, "400 °C": {"ωB97M-V": 0.6, "PBE0-D3(BJ)": 1.5, "r²SCAN-D4": 1.4, "ωB97M(2)": 0.6, "CCSD(T)": 0.7}}, "spread_across_methods_in_powers_of_ten": {"100 °C": 2.5, "200 °C": 1.6, "300 °C": 0.8, "400 °C": 0.9}, "°C_at_which_the_ceiling_on_the_forward_rate_reaches_0.01_per_s": {"ωB97M-V": 305, "PBE0-D3(BJ)": 285, "r²SCAN-D4": 280, "ωB97M(2)": 295, "CCSD(T)": 290}, "°C_at_which_Al(N(CH3)2)2(MeCp) → Al(cyclo[C(CH2)CHCHCHCH])(N(CH3)2) + HN(CH3)2_alone_would_split_1%_of_10_Pa_of_its_reactant_at_equilibrium": {"ωB97M-V": 435, "PBE0-D3(BJ)": 410, "r²SCAN-D4": 415, "ωB97M(2)": 420, "CCSD(T)": 415}}, "species": [{"species": "Al(N(CH3)2)2(MeCp)", "spin_in_ωB97M-V": "singlet", "in_PBE0-D3(BJ)": {"ligands": [{"ligand": "MeCp", "count": 1, "distances_Å": {"Al–C": [2.189, 2.217, 2.257, 2.352, 2.373]}, "summed_bond_order": 0.96, "intrinsic_charge_e": -0.38}, {"ligand": "N(CH3)2", "count": 2, "distances_Å": {"Al–N": [1.8]}, "summed_bond_order": 0.8, "intrinsic_charge_e": -0.42}], "centre's_charge_e": {"intrinsic": 1.21, "Bader": 2.44}, "dipole_moment_D": 1.18, "highest_filled_level_eV": -5.58, "orbital_gap_eV": 5.29, "zero_point_energy_kJ_per_mol": 725.8, "entropy_at_298_K_J_per_mol_K": 529, "atoms_Å": "Al 0.000 0.000 0.000; C 1.117 -1.339 2.932; H 1.301 -2.287 2.424; H 1.839 -1.255 3.748; H 0.122 -1.384 3.377; C 1.238 -0.190 1.991; C 2.173 -0.059 0.951; H 2.906 -0.803 0.680; C 1.925 1.149 0.258; H 2.474 1.522 -0.593; C 0.849 1.805 0.903; H 0.411 2.746 0.614; C 0.408 0.962 1.956; H -0.408 1.165 2.633; C -0.888 -2.568 -0.736; H -1.132 -2.944 -1.742; H -0.648 -3.447 -0.118; H -1.794 -2.115 -0.328; N 0.195 -1.618 -0.764; C 1.393 -2.209 -1.288; H 2.187 -1.470 -1.402; H 1.215 -2.645 -2.283; H 1.784 -3.022 -0.653; C -2.253 0.239 -1.719; H -3.244 -0.201 -1.525; H -2.413 1.088 -2.401; H -1.654 -0.502 -2.246; N -1.599 0.659 -0.504; C -2.357 1.690 0.148; H -1.881 2.018 1.072; H -3.370 1.347 0.409; H -2.482 2.578 -0.492"}}, {"species": "Al(N(CH3)2)2", "spin_in_ωB97M-V": "doublet", "in_PBE0-D3(BJ)": {"ligands": [{"ligand": "N(CH3)2", "count": 2, "distances_Å": {"Al–N": [1.789]}, "summed_bond_order": 0.92, "intrinsic_charge_e": -0.38}], "centre's_charge_e": {"intrinsic": 0.76, "Bader": 1.62}, "atoms_Å": "Al 0.000 0.000 0.000; C -2.225 0.839 1.603; H -3.264 0.517 1.436; H -2.061 1.750 1.024; H -2.136 1.103 2.666; N -1.280 -0.186 1.235; C -1.411 -1.365 2.055; H -0.659 -2.112 1.786; H -1.284 -1.135 3.123; H -2.399 -1.833 1.939; C 0.889 1.719 -2.081; H 1.839 1.313 -1.725; H 0.797 1.467 -3.147; H 0.951 2.814 -2.011; N -0.213 1.198 -1.311; C -1.487 1.675 -1.792; H -1.624 1.444 -2.858; H -1.582 2.765 -1.682; H -2.311 1.211 -1.247"}}, {"species": "MeCp", "spin_in_ωB97M-V": "doublet", "in_PBE0-D3(BJ)": {"bond_lengths_Å": {"C–H": [1.08, 1.09], "C–C": [1.35, 1.38, 1.41, 1.45, 1.46, 1.48]}, "atoms_Å": "C 0.000 0.000 0.000; H 0.446 0.921 -0.373; H -1.075 0.029 -0.204; H 0.399 -0.838 -0.580; C 0.255 -0.192 1.443; C 0.974 0.672 2.300; H 1.438 1.600 2.006; C 0.967 0.113 3.557; H 1.430 0.522 4.445; C 0.223 -1.146 3.503; H 0.053 -1.803 4.343; C -0.203 -1.323 2.229; H -0.781 -2.150 1.843"}}, {"species": "Al(N(CH3)2)(MeCp)", "spin_in_ωB97M-V": "doublet", "in_PBE0-D3(BJ)": {"ligands": [{"ligand": "MeCp", "count": 1, "distances_Å": {"Al–C": [2.214, 2.214, 2.321, 2.324, 2.426]}, "summed_bond_order": 1.06, "intrinsic_charge_e": -0.35}, {"ligand": "N(CH3)2", "count": 1, "distances_Å": {"Al–N": [1.805]}, "summed_bond_order": 0.87, "intrinsic_charge_e": -0.4}], "centre's_charge_e": {"intrinsic": 0.76, "Bader": 1.67}, "atoms_Å": "Al 0.000 0.000 0.000; C -1.872 1.201 -2.701; H -2.148 2.102 -2.152; H -0.975 1.423 -3.281; H -2.677 0.984 -3.407; C -1.649 0.053 -1.779; C -0.731 -1.003 -1.964; H -0.077 -1.126 -2.815; C -0.809 -1.878 -0.849; H -0.235 -2.781 -0.708; C -1.760 -1.343 0.048; H -2.046 -1.761 1.001; C -2.257 -0.141 -0.521; H -2.983 0.517 -0.065; C 1.029 -1.718 2.118; H 0.273 -2.399 1.722; H 0.809 -1.567 3.186; H 1.999 -2.235 2.063; N 1.043 -0.477 1.394; C 2.039 0.433 1.902; H 3.052 0.012 1.833; H 1.864 0.683 2.959; H 2.030 1.368 1.336"}}, {"species": "N(CH3)2", "spin_in_ωB97M-V": "doublet", "in_PBE0-D3(BJ)": {"bond_lengths_Å": {"C–H": [1.09, 1.1], "C–N": [1.43]}, "atoms_Å": "C 0.000 0.000 0.000; H 0.303 0.885 -0.580; H 0.842 -0.690 0.051; H -0.813 -0.475 -0.570; N -0.434 0.366 1.310; C -1.540 1.269 1.267; H -2.394 0.826 0.733; H -1.858 1.538 2.274; H -1.280 2.189 0.720"}}, {"species": "Al(N(CH3)2)(CH3N)(MeCp)", "spin_in_ωB97M-V": "doublet", "in_PBE0-D3(BJ)": {"ligands": [{"ligand": "MeCp", "count": 1, "distances_Å": {"Al–C": [2.191, 2.207, 2.259, 2.297, 2.358]}, "summed_bond_order": 0.98, "intrinsic_charge_e": -0.37}, {"ligand": "CH3N", "count": 1, "distances_Å": {"Al–N": [1.813]}, "summed_bond_order": 0.81, "intrinsic_charge_e": -0.45}, {"ligand": "N(CH3)2", "count": 1, "distances_Å": {"Al–N": [1.791]}, "summed_bond_order": 0.82, "intrinsic_charge_e": -0.4}], "centre's_charge_e": {"intrinsic": 1.22, "Bader": 2.44}, "atoms_Å": "Al 0.000 0.000 0.000; C -2.484 -1.581 -1.788; H -1.913 -2.450 -2.116; H -3.281 -1.413 -2.517; H -2.949 -1.826 -0.833; C -1.616 -0.376 -1.675; C -1.901 0.791 -0.929; H -2.787 0.955 -0.335; C -0.829 1.709 -1.092; H -0.757 2.686 -0.641; C 0.143 1.091 -1.913; H 1.090 1.514 -2.208; C -0.346 -0.196 -2.262; H 0.174 -0.926 -2.866; C -0.066 -2.924 0.339; H 0.214 -3.070 -0.717; H 0.834 -3.185 0.920; H -0.821 -3.676 0.607; N -0.453 -1.614 0.690; C 1.672 0.077 2.262; H 1.498 0.685 3.162; H 1.138 -0.865 2.395; H 2.750 -0.143 2.228; N 1.222 0.754 1.070; C 1.875 2.023 0.911; H 1.546 2.531 0.004; H 1.674 2.697 1.758; H 2.968 1.914 0.846"}}, {"species": "CH3", "spin_in_ωB97M-V": "doublet", "in_PBE0-D3(BJ)": {"bond_lengths_Å": {"C–H": [1.08]}, "atoms_Å": "C 0.000 0.000 0.000; H 0.208 0.568 0.894; H -0.318 -1.029 0.076; H 0.110 0.460 -0.970"}}, {"species": "AlH(N(CH3)2)(MeCp)", "spin_in_ωB97M-V": "singlet", "in_PBE0-D3(BJ)": {"ligands": [{"ligand": "MeCp", "count": 1, "distances_Å": {"Al–C": [2.178, 2.179, 2.312, 2.313, 2.426]}, "summed_bond_order": 1.0, "intrinsic_charge_e": -0.37}, {"ligand": "N(CH3)2", "count": 1, "distances_Å": {"Al–N": [1.793]}, "summed_bond_order": 0.84, "intrinsic_charge_e": -0.4}, {"ligand": "H", "count": 1, "distances_Å": {"Al–H": [1.583]}, "summed_bond_order": 0.88, "intrinsic_charge_e": -0.25}], "centre's_charge_e": {"intrinsic": 1.02, "Bader": 2.35}, "atoms_Å": "Al 0.000 0.000 0.000; C 3.231 1.165 -0.414; H 3.487 2.142 -0.826; H 3.003 1.300 0.648; H 4.112 0.526 -0.486; C 2.072 0.566 -1.129; C 0.977 1.268 -1.669; H 0.874 2.343 -1.705; C 0.023 0.332 -2.153; H -0.908 0.565 -2.645; C 0.525 -0.964 -1.882; H 0.046 -1.899 -2.128; C 1.781 -0.808 -1.234; H 2.406 -1.613 -0.876; C -2.152 -0.467 1.745; H -2.424 -1.454 2.149; H -3.050 0.165 1.809; H -1.395 -0.036 2.403; N -1.657 -0.559 0.394; C -2.635 -1.123 -0.493; H -2.930 -2.138 -0.186; H -2.253 -1.190 -1.514; H -3.555 -0.521 -0.526; H 0.694 0.544 1.315"}}, {"species": "CH3NCH2", "spin_in_ωB97M-V": "singlet", "in_PBE0-D3(BJ)": {"bond_lengths_Å": {"C–H": [1.09, 1.1], "C–N": [1.26, 1.44]}, "atoms_Å": "C 0.000 0.000 0.000; H 0.490 0.944 -0.275; H -1.029 0.052 0.350; N 0.572 -1.117 -0.072; C 1.933 -1.149 -0.540; H 2.561 -1.608 0.227; H 1.991 -1.792 -1.421; H 2.336 -0.158 -0.790"}}, {"species": "Al(cyclo[C(CH2)CHCHCHCH])(N(CH3)2)", "spin_in_ωB97M-V": "singlet", "in_PBE0-D3(BJ)": {"ligands": [{"ligand": "cyclo[C(CH2)CHCHCHCH]", "count": 1, "distances_Å": {"Al–C": [1.948, 2.0, 2.115]}, "summed_bond_order": 1.56, "intrinsic_charge_e": -0.82}, {"ligand": "N(CH3)2", "count": 1, "distances_Å": {"Al–N": [1.761]}, "summed_bond_order": 0.96, "intrinsic_charge_e": -0.33}], "centre's_charge_e": {"intrinsic": 1.16, "Bader": 2.32}, "atoms_Å": "Al 0.000 0.000 0.000; C -1.487 -1.136 0.544; H -2.396 -1.201 -0.048; H -1.265 -2.104 0.996; C -1.462 0.015 1.528; C -0.107 0.495 1.934; H 0.572 -0.207 2.427; C -0.322 1.801 2.529; H 0.439 2.391 3.018; C -1.643 2.119 2.416; H -2.101 3.043 2.739; C -2.335 1.046 1.761; H -3.370 1.069 1.444; C 0.756 0.100 -2.729; H 1.728 -0.244 -3.107; H 0.376 0.851 -3.433; H 0.070 -0.751 -2.750; N 0.867 0.637 -1.394; C 1.766 1.764 -1.312; H 1.431 2.589 -1.954; H 1.822 2.141 -0.289; H 2.782 1.492 -1.629"}}, {"species": "HN(CH3)2", "spin_in_ωB97M-V": "singlet", "in_PBE0-D3(BJ)": {"bond_lengths_Å": {"C–H": [1.09, 1.1], "C–N": [1.45], "N–H": [1.01]}, "atoms_Å": "C 0.000 0.000 0.000; H -0.868 -0.658 0.091; H -0.229 0.743 -0.765; H 0.844 -0.614 -0.354; N 0.241 0.653 1.266; H 0.952 1.363 1.157; C 0.626 -0.271 2.308; H 1.496 -0.897 2.051; H -0.209 -0.944 2.522; H 0.853 0.274 3.225"}}, {"species": "AlH(N(CH3)2)2", "spin_in_ωB97M-V": "singlet", "in_PBE0-D3(BJ)": {"ligands": [{"ligand": "N(CH3)2", "count": 2, "distances_Å": {"Al–N": [1.776]}, "summed_bond_order": 0.9, "intrinsic_charge_e": -0.38}, {"ligand": "H", "count": 1, "distances_Å": {"Al–H": [1.579]}, "summed_bond_order": 0.91, "intrinsic_charge_e": -0.23}], "centre's_charge_e": {"intrinsic": 1.0, "Bader": 2.35}, "atoms_Å": "Al 0.000 0.000 0.000; C -2.320 -1.130 1.090; H -3.334 -0.896 0.737; H -2.369 -2.107 1.593; H -2.052 -0.385 1.843; N -1.364 -1.138 0.010; C -1.663 -2.151 -0.969; H -0.884 -2.208 -1.730; H -1.736 -3.144 -0.501; H -2.620 -1.966 -1.478; C 0.693 -0.020 -2.802; H 0.724 0.871 -3.445; H 1.410 -0.742 -3.220; H -0.305 -0.449 -2.891; N 0.997 0.317 -1.435; C 2.264 0.998 -1.315; H 2.456 1.284 -0.277; H 3.100 0.367 -1.646; H 2.288 1.914 -1.922; H 0.344 0.770 1.335"}}, {"species": "cyclo[C(CH2)CHCHCHCH]", "spin_in_ωB97M-V": "singlet", "in_PBE0-D3(BJ)": {"bond_lengths_Å": {"C–H": [1.08], "C–C": [1.34, 1.35, 1.47]}, "atoms_Å": "C 0.000 0.000 0.000; H 0.631 -0.708 0.524; H 0.177 0.136 -1.060; C -0.958 0.679 0.636; C -1.875 1.660 0.051; H -1.878 1.952 -0.988; C -2.681 2.106 1.033; H -3.470 2.838 0.933; C -2.323 1.437 2.288; H -2.811 1.609 3.237; C -1.302 0.590 2.058; H -0.804 -0.052 2.769"}}, {"species": "Al(MeCp)", "spin_in_ωB97M-V": "singlet", "in_PBE0-D3(BJ)": {"ligands": [{"ligand": "MeCp", "count": 1, "distances_Å": {"Al–C": [2.328, 2.328, 2.331, 2.331, 2.351]}, "summed_bond_order": 1.25, "intrinsic_charge_e": -0.29}], "centre's_charge_e": {"intrinsic": 0.29, "Bader": 0.79}, "atoms_Å": "Al 0.000 0.000 0.000; C -1.715 -1.716 2.394; H -1.878 -2.562 1.726; H -0.804 -1.905 2.964; H -2.547 -1.690 3.103; C -1.629 -0.432 1.639; C -2.288 -0.125 0.427; H -2.911 -0.804 -0.136; C -1.987 1.210 0.075; H -2.331 1.727 -0.809; C -1.132 1.735 1.063; H -0.702 2.725 1.073; C -0.907 0.721 2.022; H -0.284 0.806 2.900"}}, {"species": "CH3N(CH3)N(CH3)CH3", "spin_in_ωB97M-V": "singlet", "in_PBE0-D3(BJ)": {"bond_lengths_Å": {"C–H": [1.09, 1.1], "C–N": [1.44, 1.45], "N–N": [1.42]}, "atoms_Å": "C 0.000 0.000 0.000; H 0.943 -0.429 0.379; H -0.235 0.871 0.615; H 0.154 0.322 -1.029; N -1.109 -0.918 0.046; C -1.412 -1.346 1.396; H -1.725 -0.476 1.975; H -2.241 -2.055 1.388; H -0.559 -1.810 1.916; N -0.930 -1.963 -0.891; C -2.203 -2.443 -1.366; H -2.786 -2.981 -0.598; H -2.035 -3.134 -2.195; H -2.793 -1.600 -1.721; C -0.066 -3.041 -0.456; H -0.508 -3.676 0.328; H 0.159 -3.675 -1.314; H 0.878 -2.638 -0.084"}}], "relaxed_again_in_plane_waves": {"method": "From the same search, relaxed in rev-vdW-DF2 with the spin held, and with vibrations by finite differences. Its entropy is harmonic, at 1 bar, with softer modes raised to 50 cm⁻¹.", "species": [{"species": "Al(N(CH3)2)2(MeCp)", "in_rev-vdW-DF2": {"spin": "singlet", "entropy_at_298_K_J_per_mol_K": 559, "wavenumbers_cm⁻¹_(imaginary_as_negative)": "28 40 49 73 78 104 110 125 132 174 187 235 242 254 260 287 288 301 308 332 378 441 581 607 618 631 671 726 766 777 835 866 926 963 980 982 990 1016 1039 1055 1059 1059 1081 1082 1126 1128 1158 1163 1201 1228 1260 1266 1334 1353 1366 1394 1398 1416 1418 1420 1424 1426 1428 1433 1438 1452 1453 1458 1471 1472 1490 2834 2839 2850 2856 2863 2872 2874 2883 2937 2975 2984 2995 3007 3009 3016 3103 3110 3115 3131"}}]}, "run_times": ["search over shapes, conformers and spins, with the learned potential OrbMol-v2, 2 runs (28 to 32 atoms): 141 to 180 s each on 16 vCPUs (AMD EPYC).", "rev-vdW-DF2 relaxations and vibrations in plane waves, in the DFT code (32 atoms): 1,737 s on 16 vCPUs (AMD EPYC).", "single points in four functionals in plane waves, in the DFT code, 9 runs (20 to 32 atoms): 93 to 173 s each on 16 vCPUs (AMD EPYC).", "PBE0-D3(BJ) relaxations and vibrations, in the DFT code, 2 runs (28 to 32 atoms): 246 to 480 s each on 16 vCPUs (AMD EPYC).", "single points in four functionals, with PBE0's charges and bond orders, in the DFT code, 5 runs (28 to 32 atoms): 104 to 197 s each on 16 vCPUs (AMD EPYC).", "survey of the ways to fall apart, with the learned potential OrbMol-v2 (32 atoms): 105 s on 16 vCPUs (AMD EPYC).", "CCSD(T) in a triple-zeta basis, and MP2 in a quadruple-zeta one, in the DFT code, 6 runs (23 to 32 atoms): 53 to 94 s each on one H200.", "search over shapes, conformers and spins, with the learned potential OrbMol-v2, 13 runs (4 to 24 atoms): 13 to 157 s each on 4 vCPUs (AMD EPYC, Intel Xeon).", "PBE0-D3(BJ) relaxations and vibrations, in the DFT code, 6 runs (18 to 24 atoms): 46 to 477 s each on 8 vCPUs (AMD EPYC).", "single points in four functionals, with PBE0's charges and bond orders, in the DFT code, 6 runs (18 to 24 atoms): 43 to 154 s each on 8 vCPUs (AMD EPYC).", "CCSD(T) in a triple-zeta basis, and MP2 in a quadruple-zeta one, in the DFT code, 6 runs (12 to 20 atoms): 19 to 1,501 s each on 16 vCPUs (AMD EPYC).", "single points in four functionals in plane waves, in the DFT code, 10 runs (4 to 23 atoms): 61 to 323 s each on 8 vCPUs (AMD EPYC).", "PBE0-D3(BJ) relaxations and vibrations, in the DFT code, 7 runs (4 to 14 atoms): 8 to 148 s each on 4 vCPUs (AMD EPYC).", "single points in four functionals, with PBE0's charges and bond orders, in the DFT code, 7 runs (4 to 14 atoms): 8 to 125 s each on 4 vCPUs (AMD EPYC).", "CCSD(T) in a triple-zeta basis, and MP2 in a quadruple-zeta one, in the DFT code, 3 runs (8 to 10 atoms): 8 to 25 s each on 8 vCPUs (AMD EPYC).", "CCSD(T) in a triple-zeta basis, and MP2 in a quadruple-zeta one, in the DFT code (4 atoms): 4 s on 4 vCPUs (AMD EPYC).", "search for a saddle point, with the learned potential OrbMol-v2, 6 runs (32 atoms): 550 to 1,014 s each on 16 vCPUs (AMD EPYC, Intel Xeon).", "CCSD(T) in a triple-zeta basis, and MP2 in a quadruple-zeta one, in the DFT code, 2 runs (22 to 24 atoms): 370 to 405 s each on 32 vCPUs (AMD EPYC).", "single points in four functionals in plane waves, in the DFT code, in which at least one calculation stopped for want of memory, 3 runs (20 to 24 atoms): 88 to 114 s each on 8 vCPUs (AMD EPYC).", "PBE0-D3(BJ) saddle search and vibrations, in the DFT code, 3 runs (32 atoms): 182 to 651 s each on 16 vCPUs (AMD EPYC)."]}